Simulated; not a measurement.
{"formula": "LaSnSe", "space_group": "I4/mmm", "property": "optical response and colour of a metal", "method": {"name": "r²SCAN+rVV10", "program": "dft", "known_error": "In our tests on 21 metals, its reflectance near 633 nm missed the measured one by 4 percentage points in the median, but by 19 to 28 in copper, TiN and AuAl₂, and in an earlier test by 38 in VN."}, "notes": ["The spectrum is that of independent particles, without local fields or spin–orbit coupling. The free electrons' damping isn't calculated, but taken as 0.1 eV. The transitions between bands are smeared by 0.1 eV, and their lifetimes, which would smooth peaks and dips, are left out.", "A reflectance is a flat surface's at normal incidence, and the colour is that of its mirror reflection in daylight. They and ε are means over polarisations. The film is free-standing and has that mean ε, and the sunlight is AM1.5G. The sphere is far smaller than the wavelength, and a value for a range is a mean over photon energy. The dip is the lowest clear local minimum from 390 to 750 nm, and its place is only rough.", "r²SCAN+rVV10 misplaces the f levels of La, so the transitions from or to them are unreliable.", "The lowest plasmon is taken as the first energy at which ε₁ rises through zero with an ε₂ under 2, or under 5 if that zero is sharp. The strongest peak of energy loss can lie far higher. Over 8 eV ε₁ often grazes zero, so the plasmon can be many eV wide, and another zero could have counted. Its energy hasn't been tested against measurement."], "structure": {"cell": {"a": 4.203, "c": 19.17}, "sites": [["La", "4e", 0, 0, 0.1521], ["Sn", "4c", 0, 0.5, 0], ["Se", "4e", 0, 0, 0.3129]], "relaxed_in": "r²SCAN+rVV10", "starting_structure": "a calculated one from the Alexandria database"}, "values": {"unscreened_plasma_energy_of_free_electrons_eV": 4.75, "least_unscreened_plasma_energy_over_polarisations_eV": 1.29, "polarisation_of_plasmon_and_onset": "across c", "lowest_plasmon_eV": 13.8, "interband_onset_eV": null, "reflectance_percent": {"450 nm": 37, "550 nm": 33, "633 nm": 36, "650 nm": 41}, "permittivity_at_633_nm": {"ε1": 4.5, "ε2": 4.2}, "dip_in_reflectance": {"wavelength_nm": 600, "reflectance_percent": 30}, "interband_ε2": {"0.5 eV": 5.2, "0.75 eV": 7.4, "1 eV": 6.3, "1.25 eV": 14, "1.5 eV": 5.3, "2 eV": 4.2, "3 eV": 10, "5 eV": 7.4}, "colour_CIELAB": {"L*": 64, "a*": 2, "b*": -5, "C*": 6}, "sunlight_absorbed_by_an_opaque_piece_percent": 51, "daylight_through_a_10_nm_film_percent": 51, "width_of_hyperbolic_range_eV": 0.59, "absorption_of_a_small_sphere_in_water_um2_per_um3": {"400 to 700 nm": 19, "700 to 1350 nm": 7.0}, "mean_interband_ε2_from_800_to_2500_nm": 8.3}, "ground_state": {"method": "r²SCAN+rVV10", "program": "dft", "energy_above_hull_meV_per_atom": 25, "magnetic_order": "none"}, "notes_on_the_results": {"notes": ["The free electrons' plasma energy is 4.75 eV (5.7 across c and 1.3 along c). The plasmon is given for light polarised across c, where the crystal conducts best. That polarisation's ε₁ first rises through zero at 2.02 eV, but with an ε₂ of 4.5 that is too damped to count as a plasmon. With such a loss a zero counts only if its width is under a fifth of its energy, and this one's width is 0.48 eV. The lowest zero that is sharp, or has little loss, is the plasmon at 13.80 eV.", "Up to 8 eV, the mean ε₂ of the transitions between bands has local peaks of 15 at 1.2 eV and 11 at 3.2 eV. For light polarised across c, the ε₂ of the transitions between bands is already over 1 at 0.3 eV, the lowest energy that is looked at, so no onset is given. A clear window, in which it stays under 1 just above the plasmon, is looked for only where the plasmon lies under 5 eV.", "At 633 nm, by axis, ε is −1.1 + 4.4i across c and 16 + 3.8i along c.", "Between 0.5 and 5 eV, a small sphere of it in water absorbs with its most prominent peak at 1.86 eV, where its cross-section for each volume is 30 μm² per μm³ and ε is −3.1 + 4.5i for the polarisation that absorbs most. By 5 eV that cross-section has risen further, to 53. The sphere's plasmon needs ε₁ near −3.5 and a small ε₂.", "From 0.42 eV to 1.01 eV the crystal is hyperbolic: ε₁ is negative for one polarisation and positive for another, and in both larger in size than ε₂. The loss matters least at 0.92 eV, where ε is −23 + 9.7i across c and 8.3 + 3.5i along c. Its lower end is set by the positive ε₁, and just beyond it ε is 5.9 + 6.2i along c. Its upper end is set by the negative ε₁, and just beyond it ε is −12 + 13i across c. The next widest such range is from 1.31 to 1.78 eV."]}, "run_times": {"this_property": ["r²SCAN+rVV10 single point with independent-particle optics (6 atoms, 400 k-points, 200-point k-mesh for the optics, 113 bands, k·p interpolation between the k-points): 90 s on 4 vCPUs (Intel Xeon)."]}}